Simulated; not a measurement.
{"material": "amorphous SiO₂/largely crystalline HfO₂ with an oxide layer of 75% Ra and 25% Dy", "family": "dipole layers between amorphous silica and largely crystalline hafnia", "design": {"dopant": "Ra", "codopant": "Dy", "share": 25}, "added_cations_1e14_per_cm2": {"Dy": 1.81, "Ra": 5.44}, "method": "Learned potentials made this structure. NEP89 quenched the two films, and PET-MAD relaxed them, and then, with every mass set to 25 u, melted the middle of the stack at 5000 K, held it at 3200 K for 4.5 ps, cooled it to 1400 K in 9 ps and then to 100 K, and relaxed it. r²SCAN in our DFT code at 500 eV (PAW, Γ point, dipole correction) then relaxed it for up to 12 steps, towards 0.12 eV/Å. Atoms tagged 0 stayed where the potentials put them, and those tagged 2 moved as one body. The undoped stacks' and crystalline oxides' values were calculated beforehand in our DFT code, with the same PAW files. A threshold shift is the vacuum step of a blank, which is the same stack with a layer of HfO₂, less this stack's. The learned potential is poor for open 4f shells, so it melted Y in place of Dy, and only the DFT relaxation tells the two apart. There Dy is trivalent, with its 4f electrons held in the core, so their levels are left out of the gap.", "check_against_measurements": "This method missed its check: for six elements, differences between mean shifts were 0.32 V off, where 0.25 was allowed and predicting no change gives 0.44. That supports a large change's direction, and not its size. The other quantities are unchecked. Measured with Dy alone, in other stacks: about −0.25 V from a 1 nm cap, of which an unknown share reached the interface (Van Elshocht et al., Journal of Vacuum Science and Technology B 27, 209, 2009). No measured shift was compared for Ra.", "limits": "There is no silicon channel, gate metal or fixed charge, and the layer was put at the interface by hand. The potentials have no explicit long-range electrostatics. PET-MAD's energies favour large dipoles more than r²SCAN's do, so it probably exaggerates differences between layers. The slab's free faces can set its gap. The melt's height is fixed by an assumed volume for each oxide, which the added thickness mostly repeats.", "note": "This is one small glass. Its step scatters from glass to glass by 0.6 to 1.2 V, depending on the layer, so only the mean of many is a prediction. A state's shares are as our DFT code divides it among the atoms, and another division would give other shares.", "caution": "Some of these results are doubtful; see the notes after them.", "zero_of_the_shifts": "The blank only adds HfO₂ to HfO₂, which should shift nothing, yet its vacuum step lies 0.26 ± 0.05 V from that of the stack with no layer, for an unknown cause. So the zero of these shifts is unsure by about that much, and those from the blank were mostly more negative than the measured ones.", "threshold_shift_of_all_cells_V": {"mean": -1.025, "standard_error": 0.08, "cells": 124, "mean_from_the_stack_with_no_layer": -0.768}, "r2SCAN": {"vacuum_step_hafnia_less_silica_eV": -0.131, "slab_gap_eV": 3.824, "highest_filled_state_shares": {"O": 0.95, "Si": 0.0, "Hf": 0.04, "Ra": 0.0, "Dy": 0.0}, "lowest_empty_state_shares": {"O": 0.64, "Si": 0.12, "Hf": 0.09, "Ra": 0.13, "Dy": 0.03}, "threshold_shift_V": -0.819, "largest_force_left_eV_per_angstrom": 0.334, "dopants": {"Dy": {"effective_coordination_number": 5.64, "oxygen_bond_angstrom": 2.298, "share_of_its_oxygens_on_Si": 0.4, "share_of_its_oxygens_on_Hf": 0.7}, "Ra": {"effective_coordination_number": 5.93, "oxygen_bond_angstrom": 2.803, "share_of_its_oxygens_on_Si": 0.38, "share_of_its_oxygens_on_Hf": 0.73}}, "Si_O_Si_bridges": 43, "oxygens_on_one_Si": 10, "O_O_bonds": 0}, "structure_from_the_learned_potentials": {"cell_angstrom": [10.5, 10.5, 30.0], "elements": "O O O O Si O O Si O O O Si O O Si O O Si O O O O O O O O O O Si O Si O Si O O Si O Si O O O O Si O Si O O Si O O Si Si Si O O Si O O O O O Si Si O Si Si O Si Si Si O O O O O O O O O O Hf Hf Hf Hf Hf O Hf O O Hf Hf O O O O O O O O Hf O O O Hf Hf O Hf O O Hf Hf O Hf O O Hf O O O O O O Hf O O Hf Hf Hf O O Hf Hf Hf O Hf O O O O O O O O O O Ra O Ra Dy Dy Ra O O Ra Ra O O O Ra O O", "tags": "01000010101100001000110010110110011101110110101010101000111111100011011021212121222121112212122222112212122111122221211112211211211122221111122111111111111111111", "positions_angstrom": [[1.927, 1.31, 7.742], [6.342, 9.292, 11.894], [3.949, 4.829, 5.971], [0.362, 1.265, 5.621], [1.901, 1.433, 6.109], [4.692, 8.739, 5.486], [9.918, 4.16, 14.029], [2.369, 4.428, 6.101], [0.898, 6.011, 12.728], [0.579, 6.617, 7.544], [2.802, 5.516, 9.54], [9.858, 5.581, 13.321], [9.398, 4.539, 7.322], [5.057, 4.369, 8.171], [8.849, 8.543, 6.166], [2.846, 0.21, 5.594], [8.803, 5.556, 12.029], [0.757, 1.27, 8.858], [10.086, 7.746, 5.445], [2.122, 8.178, 5.966], [3.291, 6.585, 11.755], [2.16, 4.075, 11.519], [7.41, 8.107, 5.533], [7.438, 3.297, 8.547], [6.62, 4.727, 10.542], [5.612, 6.641, 6.78], [4.581, 7.789, 9.546], [6.823, 1.189, 11.103], [5.364, 5.053, 6.74], [0.92, 9.255, 12.268], [3.772, 4.349, 15.161], [6.166, 9.104, 7.605], [8.04, 3.655, 7.07], [8.753, 10.455, 12.272], [0.289, 4.965, 9.655], [8.671, 8.246, 9.345], [9.86, 1.13, 8.054], [0.884, 9.072, 10.653], [3.941, 2.75, 14.958], [1.258, 2.636, 9.72], [2.357, 2.89, 5.547], [7.882, 9.592, 9.814], [6.275, 8.095, 12.993], [6.804, 4.389, 6.259], [2.368, 5.416, 12.433], [1.598, 4.3, 7.556], [4.324, 1.294, 11.985], [5.981, 8.136, 6.297], [5.035, 10.498, 9.654], [1.528, 5.65, 5.346], [5.223, 1.238, 10.679], [9.491, 1.085, 6.466], [6.087, 3.794, 9.303], [8.904, 10.156, 6.015], [3.611, 9.394, 7.792], [0.962, 7.053, 6.027], [5.27, 4.924, 15.371], [2.083, 8.149, 10.071], [10.052, 8.289, 10.179], [0.914, 0.077, 9.955], [7.898, 6.91, 9.875], [7.535, 10.227, 11.272], [7.497, 5.975, 11.147], [8.875, 8.168, 7.74], [4.966, 9.235, 8.684], [0.256, 5.11, 8.06], [7.401, 8.455, 14.101], [1.738, 4.232, 9.937], [3.306, 9.262, 6.193], [3.24, 7.023, 10.14], [5.133, 2.654, 9.912], [8.444, 2.309, 6.246], [2.552, 6.608, 24.592], [2.533, 5.744, 21.055], [2.548, 1.359, 24.595], [6.411, 5.165, 20.809], [6.05, 9.048, 24.651], [4.35, 5.746, 18.543], [4.297, 1.398, 22.641], [4.182, 1.58, 18.49], [9.55, 5.237, 23.121], [4.3, 2.652, 24.225], [0.801, 7.9, 24.222], [0.759, 0.137, 16.912], [7.799, 7.901, 24.222], [0.15, 9.495, 15.402], [0.611, 9.461, 20.012], [7.734, 9.986, 16.095], [7.799, 1.401, 22.64], [0.8, 2.65, 24.223], [2.576, 6.43, 17.708], [2.551, 9.049, 24.654], [5.137, 0.156, 14.914], [0.802, 4.122, 22.834], [0.796, 1.4, 22.639], [2.55, 3.8, 24.652], [9.549, 6.605, 24.593], [7.797, 6.651, 22.638], [10.187, 9.344, 18.171], [4.374, 1.228, 16.417], [6.048, 6.607, 24.592], [9.55, 3.796, 24.646], [1.436, 5.052, 18.726], [2.552, 10.487, 23.126], [5.951, 8.956, 15.734], [6.05, 1.358, 24.595], [6.05, 5.237, 23.122], [4.097, 7.377, 16.512], [6.974, 4.812, 17.946], [0.543, 6.086, 20.226], [5.654, 5.976, 17.053], [7.8, 9.374, 22.835], [6.05, 10.487, 23.125], [9.551, 9.045, 24.646], [6.051, 3.799, 24.649], [7.947, 4.662, 19.662], [4.298, 6.648, 22.636], [7.592, 10.452, 18.88], [6.342, 1.991, 16.534], [4.727, 8.377, 19.823], [6.027, 0.191, 20.969], [4.3, 4.122, 22.835], [4.3, 7.899, 24.223], [9.277, 6.09, 18.595], [9.538, 5.017, 20.98], [7.8, 2.652, 24.223], [7.875, 1.006, 17.278], [3.973, 10.235, 19.174], [4.3, 9.372, 22.836], [2.754, 4.75, 16.343], [3.363, 7.694, 20.967], [7.788, 1.026, 20.543], [9.552, 10.487, 23.123], [0.804, 9.373, 22.836], [2.55, 5.237, 23.122], [7.8, 4.123, 22.834], [0.965, 6.985, 16.628], [10.149, 7.87, 20.514], [7.984, 2.657, 19.447], [9.567, 0.074, 20.892], [4.839, 9.871, 17.378], [9.55, 1.355, 24.595], [0.799, 6.648, 22.638], [6.958, 7.506, 16.891], [2.372, 0.799, 15.943], [4.163, 3.686, 20.032], [9.593, 6.845, 14.326], [0.029, 4.173, 16.607], [9.511, 8.984, 13.654], [9.403, 7.692, 16.941], [2.473, 8.058, 14.508], [6.496, 6.711, 12.184], [9.839, 1.545, 16.999], [2.047, 1.499, 12.978], [6.481, 2.325, 13.758], [2.005, 7.633, 19.378], [2.579, 9.648, 20.95], [2.02, 10.346, 18.565], [7.347, 7.988, 20.272], [5.015, 8.072, 13.99], [3.115, 4.942, 13.766]]}, "structure_after_r2SCAN": {"cell_angstrom": [10.5, 10.5, 30.0], "elements": "O O O O Si O O Si O O O Si O O Si O O Si O O O O O O O O O O Si O Si O Si O O Si O Si O O O O Si O Si O O Si O O Si Si Si O O Si O O O O O Si Si O Si Si O Si Si Si O O O O O O O O O O Hf Hf Hf Hf Hf O Hf O O Hf Hf O O O O O O O O Hf O O O Hf Hf O Hf O O Hf Hf O Hf O O Hf O O O O O O Hf O O Hf Hf Hf O O Hf Hf Hf O Hf O O O O O O O O O O Ra O Ra Dy Dy Ra O O Ra Ra O O O Ra O O", "tags": "01000010101100001000110010110110011101110110101010101000111111100011011021212121222121112212122222112212122111122221211112211211211122221111122111111111111111111", "positions_angstrom": [[1.927, 1.31, 7.742], [6.488, 9.225, 11.695], [3.949, 4.829, 5.971], [0.362, 1.265, 5.621], [1.901, 1.433, 6.109], [4.692, 8.739, 5.486], [9.58, 4.272, 14.039], [2.369, 4.428, 6.101], [1.006, 5.77, 12.808], [0.579, 6.617, 7.544], [2.78, 5.54, 9.464], [9.878, 5.674, 13.317], [9.398, 4.539, 7.322], [5.057, 4.369, 8.171], [8.849, 8.543, 6.166], [2.846, 0.21, 5.594], [8.862, 5.777, 11.986], [0.757, 1.27, 8.858], [10.086, 7.746, 5.445], [2.122, 8.178, 5.966], [3.304, 6.543, 11.694], [2.276, 4.006, 11.426], [7.41, 8.107, 5.533], [7.438, 3.297, 8.547], [6.732, 4.744, 10.495], [5.612, 6.641, 6.78], [4.588, 7.789, 9.517], [6.829, 1.236, 11.124], [5.364, 5.053, 6.74], [0.916, 9.278, 12.249], [4.206, 4.384, 14.989], [6.166, 9.104, 7.605], [8.04, 3.655, 7.07], [8.765, 10.577, 12.33], [0.296, 4.97, 9.652], [8.716, 8.327, 9.348], [9.86, 1.13, 8.054], [0.902, 9.09, 10.654], [4.515, 2.806, 14.808], [1.213, 2.656, 9.66], [2.357, 2.89, 5.547], [8.079, 9.758, 9.783], [6.31, 8.1, 12.842], [6.804, 4.389, 6.259], [2.5, 5.301, 12.386], [1.598, 4.3, 7.556], [4.228, 1.104, 11.864], [5.981, 8.136, 6.297], [5.123, 10.542, 9.56], [1.528, 5.65, 5.346], [5.238, 1.226, 10.674], [9.491, 1.085, 6.466], [6.097, 3.8, 9.316], [8.904, 10.156, 6.015], [3.611, 9.394, 7.792], [0.962, 7.053, 6.027], [5.69, 5.043, 15.147], [2.133, 8.191, 10.08], [10.114, 8.247, 10.137], [0.912, 0.063, 9.911], [7.858, 7.038, 9.85], [7.618, 10.314, 11.259], [7.513, 6.056, 11.097], [8.875, 8.168, 7.74], [4.966, 9.235, 8.684], [0.256, 5.11, 8.06], [7.481, 8.277, 13.932], [1.748, 4.218, 9.899], [3.306, 9.262, 6.193], [3.239, 7.02, 10.106], [5.147, 2.686, 9.959], [8.444, 2.309, 6.246], [3.041, 6.776, 24.359], [3.014, 5.885, 20.834], [3.037, 1.527, 24.362], [6.831, 5.346, 20.62], [6.539, 9.216, 24.417], [4.815, 5.786, 18.318], [4.786, 1.566, 22.407], [4.856, 1.717, 18.234], [10.04, 5.405, 22.887], [4.789, 2.82, 23.992], [1.29, 8.068, 23.989], [1.37, 0.241, 16.705], [8.288, 8.069, 23.989], [0.683, 9.613, 15.225], [1.134, 9.655, 19.812], [8.516, 9.753, 15.78], [8.288, 1.569, 22.407], [1.289, 2.818, 23.99], [3.043, 6.484, 17.474], [3.04, 9.217, 24.421], [5.821, 0.134, 14.794], [1.291, 4.29, 22.601], [1.285, 1.568, 22.405], [3.04, 3.968, 24.419], [10.038, 6.773, 24.359], [8.286, 6.819, 22.404], [10.703, 9.537, 17.975], [5.028, 1.285, 16.173], [6.537, 6.776, 24.359], [10.039, 3.964, 24.412], [1.883, 5.163, 18.529], [3.042, 10.655, 22.892], [6.086, 8.808, 15.582], [6.539, 1.527, 24.362], [6.539, 5.405, 22.888], [4.589, 7.457, 16.286], [7.558, 4.84, 17.709], [1.034, 6.253, 20.004], [6.169, 5.965, 16.908], [8.289, 9.542, 22.601], [6.539, 10.656, 22.892], [10.04, 9.213, 24.413], [6.54, 3.967, 24.416], [8.393, 4.862, 19.53], [4.787, 6.817, 22.402], [8.13, 10.651, 18.593], [7.105, 1.984, 16.199], [5.271, 8.517, 19.628], [6.509, 0.348, 20.71], [4.789, 4.29, 22.602], [4.789, 8.067, 23.989], [9.72, 6.318, 18.46], [10.039, 5.188, 20.776], [8.29, 2.82, 23.99], [8.556, 0.869, 16.858], [4.562, 10.415, 18.997], [4.789, 9.54, 22.603], [3.178, 4.801, 16.147], [3.875, 7.833, 20.704], [8.291, 1.191, 20.284], [10.041, 10.655, 22.89], [1.293, 9.541, 22.603], [3.04, 5.405, 22.889], [8.289, 4.292, 22.6], [1.386, 7.058, 16.47], [10.706, 8.058, 20.318], [8.572, 2.908, 19.447], [10.055, 0.227, 20.669], [5.285, 9.922, 17.211], [10.039, 1.523, 24.362], [1.288, 6.816, 22.405], [7.348, 7.568, 16.768], [3.006, 0.814, 15.735], [4.532, 3.766, 19.881], [9.838, 6.977, 14.296], [0.225, 4.381, 16.586], [9.519, 9.168, 13.786], [9.859, 7.871, 16.785], [2.519, 7.982, 14.206], [6.402, 6.665, 12.087], [10.437, 1.645, 16.639], [2.254, 1.518, 13.162], [7.204, 2.817, 13.628], [2.537, 7.764, 19.117], [3.091, 9.773, 20.749], [2.556, 10.579, 18.426], [7.926, 8.208, 20.054], [5.037, 8.231, 13.786], [3.415, 4.824, 13.601]]}, "notes_on_the_results": {"known_limit": "Where our DFT code holds a lanthanide's 4f shell in the core, it uses pslibrary's PAW files with an added f projector. That projector was set by agreement with VASP, so a repeat in VASP isn't wholly independent. "}, "run_times": ["melt and quench of 2 cells with the learned potential PET-MAD, 64 runs (161 atoms): 2,037 to 5,938 s each on 4 vCPUs (AMD EPYC, Intel Xeon).", "r²SCAN relaxation in our DFT code, 127 runs (161 atoms): 320 to 2,757 s each on 16 vCPUs (AMD EPYC, Intel Xeon).", "HSE06 single point in our DFT code, 4 runs (161 atoms): 553 to 1,303 s each on 16 vCPUs (AMD EPYC, Intel Xeon)."]}